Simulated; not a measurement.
{"formula": "Sr6Cu3P5", "space_group": "P4_2mc", "property": "electric field gradients and quadrupole couplings", "method": {"name": "r²SCAN+rVV10", "program": "dft", "known_error": "In our tests on 74 crystals, 83 quadrupole couplings of various elements lay typically 10% from the measured ones, and within 25% four times in five, though small ones can be far off."}, "notes": ["The gradients are for atoms at rest. Vzz is the tensor's principal value of largest size. A coupling is the size of eQVzz/h, for the isotope's tabulated quadrupole moment Q (Stone, IAEA, INDC(NDS)-0833, 2021). A site's number counts its element's sites in the structure's order.", "The remaining notes are on the crystal's structure and ground state.", "The gap in r²SCAN+rVV10 is typically 20 to 30% too narrow, by our tests."], "caution": "Some of these results are doubtful; see the notes after them.", "values": {"sites": {"Sr1": {"Vzz_1e21_V_per_m2": -5.22, "asymmetry": 0.37, "isotope": "87Sr", "quadrupole_coupling_size_MHz": 38.5, "highest_NQR_line_MHz": 6.34}, "Sr2": {"Vzz_1e21_V_per_m2": -8.64, "asymmetry": 0.29, "isotope": "87Sr", "quadrupole_coupling_size_MHz": 63.7, "highest_NQR_line_MHz": 10.5}, "Sr3": {"Vzz_1e21_V_per_m2": -6.32, "asymmetry": 0.59, "isotope": "87Sr", "quadrupole_coupling_size_MHz": 46.6, "highest_NQR_line_MHz": 7.54}, "Cu1": {"Vzz_1e21_V_per_m2": -12.0, "asymmetry": 0.23, "Vzz_axis": "at right angles to c (towards a neighbouring P)", "isotope": "63Cu", "quadrupole_coupling_size_MHz": 64.1, "highest_NQR_line_MHz": 32.3}, "Cu2": {"Vzz_1e21_V_per_m2": -10.4, "asymmetry": 0.01, "Vzz_axis": "towards a neighbouring P", "isotope": "63Cu", "quadrupole_coupling_size_MHz": 55.2, "highest_NQR_line_MHz": 27.6}, "P1": {"Vzz_1e21_V_per_m2": 0.78, "asymmetry": 0.53}, "P2": {"Vzz_1e21_V_per_m2": -1.32, "asymmetry": 0.94}, "P3": {"Vzz_1e21_V_per_m2": 1.38, "asymmetry": 0.36}}}, "structure": {"cell": {"a": 9.901, "c": 8.265}, "sites": [["Sr", "2a", 0, 0, 0], ["Sr", "2c", 0, 0.5, 0.0589], ["Sr", "8f", 0.258, 0.3073, 0.7145], ["Cu", "2b", 0.5, 0.5, 0.4821], ["Cu", "4d", 0.3687, 0, 0.9416], ["P", "2c", 0, 0.5, 0.6563], ["P", "4d", 0.2212, 0, 0.746], ["P", "4e", 0.2852, 0.5, 0.9964]], "relaxed_in": "r²SCAN+rVV10", "starting_structure": "a calculated one from the Alexandria database"}, "ground_state": {"method": "r²SCAN+rVV10", "program": "dft", "energy_above_hull_meV_per_atom": 123, "magnetic_order": "none"}, "notes_on_the_results": {"notes": ["By Löwdin's projections, Cu1's d orbitals hold 9.74 electrons, and dxy + dx²−y² − (dxz + dyz)/2 − dz² is +0.15, with z along the axis of Vzz; Cu2's d orbitals hold 9.74 electrons, and dxy + dx²−y² − (dxz + dyz)/2 − dz² is +0.14, with z along the axis of Vzz. These counts move charge from anions to cations, so they compare only between sites with like neighbours, and to about 0.03 electron. A positive imbalance makes Vzz more positive, but uneven p orbitals, which aren't counted, often outweigh it.", "Where the asymmetry is near 1, Vzz's sign and axis say little."]}, "run_times": {"this_property": ["r²SCAN+rVV10 single point with electric field gradients (28 atoms, 54 k-points): 20 s on 16 vCPUs (AMD EPYC).", "r²SCAN+rVV10 single point (28 atoms, 54 k-points): 42 s on 16 vCPUs (Intel Xeon).", "Together these used 17 vCPU-minutes."]}}